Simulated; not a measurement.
{"formula": "Ag3CrO4F", "space_group": "P-43m", "property": "piezoelectric response", "method": {"name": "r²SCAN, from the Berry phases and stresses of strained cells, the Born charges and the vibrations at Γ, at 0 K", "program": "dft", "known_error": "In our tests of r²SCAN on three crystals like wurtzite, d₃₃ was 2 to 20% from the measured one, and a soft crystal's coefficients, or those whose electrons' and atoms' parts largely cancel, can be much further off."}, "notes": ["The coefficients are the independent ones of one domain, in Voigt's notation, with x along a and y in the plane of a and b. e is for a held strain, and d for a free crystal. Both change sign in the inverted crystal.", "The remaining notes are on the crystal's structure and ground state.", "The gap in r²SCAN is typically 20 to 30% too narrow, by our tests."], "values": {"largest_longitudinal_e_C_per_m2": 0.76, "largest_longitudinal_d_pC_per_N": 49.6, "largest_shear_d_pC_per_N": 86.0, "size_of_hydrostatic_d_pC_per_N": 0.0, "largest_longitudinal_g_mV_m_per_N": 326, "largest_thickness_coupling_k2_percent": 6.6, "largest_shear_thickness_coupling_k2_percent": 37.4, "largest_clamped_film_e31f_C_per_m2": 1.01, "largest_harvesting_figure_GPa": 10.0, "e_C_per_m2": {"e14": 0.66}, "d_pC_per_N": {"d14": 86.0}, "elastic_constants_GPa": {"C11": 82.5, "C12": 73.6, "C44": 7.7}}, "structure": {"cell": {"a": 5.033}, "sites": [["Ag", "3c", 0, 0.5, 0.5], ["Cr", "1a", 0, 0, 0], ["O", "4e", 0.1896, 0.1896, 0.1896], ["F", "1b", 0.5, 0.5, 0.5]], "relaxed_in": "r²SCAN", "starting_structure": "a calculated one, made by putting other elements into a structure from the Materials Project or the Crystallography Open Database and relaxing it with the learned potential PET-OMat"}, "ground_state": {"method": "r²SCAN", "program": "dft", "energy_above_hull_meV_per_atom": 12, "magnetic_order": "none"}, "notes_on_the_results": {"notes": ["The longitudinal e is largest in size along [111], at +0.76 C/m². Of that, −0.70 comes from the electrons with the atoms held, and +1.46 from the atoms' shifts.", "A plate's most nearly longitudinal thickness vibration has a coupling k² of up to 6.6%, with the plate's normal along [111]. Along it, the static permittivity with the cell held is 10.8, and the stiffness against stretching is 87 GPa. A shear thickness vibration's k² is up to 37.4%, with the normal along [110]. Its motion is along (x, y, z) = (0.00, 0.00, 1.00), with an e of 0.66 C/m² in size and a stiffness at zero field of 7.7 GPa. The static permittivity along that normal is 10.8.", "In a film that its substrate holds in the plane, the transverse coefficient e₃₁,f, which is the charge on its faces for a stretch in the plane, is up to 1.01 C/m² in size, with the film's normal along [111]. With that normal, e₃₁,f is −1.01 C/m² for any stretch in the plane. Of the −1.01, +0.92 comes from the electrons with the atoms held, and −1.93 from the atoms' shifts. The harvesting figure e₃₁,f²/ε is up to 10.0 GPa, with the normal along (x, y, z) = (0.57, 0.57, 0.59), where the film's relative permittivity is 11.6.", "In size, the largest longitudinal d is 49.6 pC/N, along [111]. The largest voltage coefficient g of a plate with electrodes on its faces, which is d over the free crystal's permittivity, both along its normal, is 326 mV m/N, along [111]. The largest shear coefficient of any cut is 86.0 pC/N in size, with the field along [001], and the shear in the plane normal to the field. The crystal isn't polar, so an equal pressure on all sides gives no polarisation."]}, "run_times": {"this_property": ["r²SCAN DFPT Γ-point phonons, permittivity and Born charges with their ground state (9 atoms, 108 k-points, further k-points of its own for the field's response): 50 s on 4 vCPUs (AMD EPYC).", "r²SCAN single point with Berry-phase polarisation, 3 runs (9 atoms, 7×7×7 k-mesh): 10 to 18 s each on 4 vCPUs (AMD EPYC), summing to 45 s.", "Together these used 6.3 vCPU-minutes."]}}